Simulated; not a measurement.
{"formula": "Mg30ZnTiO32", "space_group": "P4/mmm", "property": "orbital make-up of the electronic states", "method": {"name": "r²SCAN+U (U = 1.4 eV on Ti), with Löwdin's projections of the states", "program": "our DFT code", "known_error": "In our tests on eleven compounds of Cr to Ni, VASP's U, which acts on other orbitals than our DFT code's, gave the d states 1 to 9 points more of the valence edge, in one made the lowest empty state another band's, and moved the d states' centre up by up to 0.4 eV and the anion's p down by up to 0.6 in the five where those were compared, while another choice of orbitals often changes a share by 10 to 60% of itself."}, "notes": ["Our DFT code projects the states on free atoms' orbitals, made orthogonal by Löwdin's method, and our own script averages over energy, so counts and shares are approximate.", "A shell's centre is the mean energy of the middle 80% of its filled states, over all its element's atoms, and its marks are the means around their 10% and 90% points. Its count includes its share of the bonds, so a formally empty shell has one too.", "What a shell has below the lowest energy that is counted, as in the 2s bands of N, O and F, is left out, so its count can be short.", "In our tests against measurement (in arXiv:1505.05245 and arXiv:2007.11150), r²SCAN put the d states of Zn and Cd 1.6 to 3.2 eV too high.", "Energies are from the valence-band top, and states are counted down to −12 eV, or −17 for Zn 3d. A shell may have gaps between its marks, so its centre is a mean and needn't be a level. Weight in a distant band can pull a mark far out, and the centre too.", "The U lowers the filled states of the shell that it acts on and raises the empty ones, so these figures depend on its size.", "The shares of the highest filled and the lowest empty state are means over any states that are degenerate with them. Those within 0.3 eV can differ, since a flatter band nearby can outweigh that state.", "The remaining notes are on the crystal's structure and ground state.", "In our tests on oxides, the gap in r²SCAN with a U missed measured ones by 0.5 eV on average, and was about as often too wide as too narrow.", "r²SCAN+U can choose the wrong magnetic order, or give one to a crystal that really has none."], "caution": "Some of these results are doubtful; see the notes after them.", "structure": {"cell": {"a": 8.432, "c": 8.435}, "sites": [["Mg", "1a", 0, 0, 0], ["Mg", "1c", 0.5, 0.5, 0], ["Mg", "2e", 0, 0.5, 0.5], ["Mg", "2f", 0, 0.5, 0], ["Mg", "4j", 0.2499, 0.2499, 0], ["Mg", "4k", 0.2487, 0.2487, 0.5], ["Mg", "8s", 0.2498, 0, 0.2499], ["Mg", "8t", 0.2488, 0.5, 0.2489], ["Zn", "1b", 0, 0, 0.5], ["Ti", "1d", 0.5, 0.5, 0.5], ["O", "2g", 0, 0, 0.2468], ["O", "2h", 0.5, 0.5, 0.2427], ["O", "4i", 0, 0.5, 0.2489], ["O", "4l", 0.2499, 0, 0], ["O", "4m", 0.2519, 0, 0.5], ["O", "4n", 0.2491, 0.5, 0], ["O", "4o", 0.2432, 0.5, 0.5], ["O", "8r", 0.2499, 0.2499, 0.2503]], "relaxed_in": "r²SCAN+U (U = 1.4 eV on Ti)", "starting_structure": "a calculated one from the Materials Project"}, "values": {"filled_shells": {"Zn 3d": {"electrons_per_atom": 9.9, "centre_eV": -7.95, "lower_mark_eV": -8.6, "upper_mark_eV": -5.6}, "Ti 3d": {"electrons_per_atom": 2.6, "centre_eV": -1.81, "lower_mark_eV": -7.1, "upper_mark_eV": 0.0}, "O 2p": {"electrons_per_atom": 5.5, "centre_eV": -5.81, "lower_mark_eV": -7.8, "upper_mark_eV": -4.5}}, "shares_within_0.3_eV_of_the_valence_band_top_percent": {"Ti 3d": 86, "O 2p": 12, "the rest": 2}, "shares_within_0.3_eV_of_the_conduction_band_bottom_percent": {"O 2p": 4, "the rest": 95}, "shares_of_the_highest_filled_state_percent": {"Ti 3d": 86, "O 2p": 12, "the rest": 2}, "shares_of_the_lowest_empty_state_percent": {"O 2p": 1, "the rest": 98}, "other_spins_edge_below_the_valence_band_top_eV": 3.81, "other_spins_edge_above_the_conduction_band_bottom_eV": 0.04, "top_and_bottom_have_opposite_spins": false}, "ground_state": {"method": "r²SCAN+U", "program": "our DFT code", "energy_above_hull_meV_per_atom": 39, "magnetic_order": "ferromagnetic", "kind_of_order_is_decided_in_this_method": false}, "notes_on_the_results": {"notes": ["The rest of the states lies in shells that aren't named, such as most elements' outer s, or in no orbital, as between the atoms. At the conduction-band bottom it is so large that the named shells are a poor description. Most metals' empty p shells aren't projected on, so their neighbours' counts and shares take in part of that weight.", "The remaining notes are on the crystal's structure and ground state.", "The magnetic order is undecided, since the lowest states are too close to rank with confidence. The spins lie 8.4 Å or more apart and hardly couple, so they would be paramagnetic at all but the lowest temperatures.", "The electrons with a U may settle in several states, and this is the lowest that a search found in this cell."]}, "run_times": {"this_property": ["Our DFT code, r²SCAN+U single point with density of states (64 atoms, 3×3×3 k-mesh, 7×7×7 k-mesh for the density of states, spin-polarised): 5.4 min on 16 vCPUs (Intel Xeon)."]}}